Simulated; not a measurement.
{"formula": "Mn17Fe12", "space_group": "I-43m", "property": "magnetic ground state among collinear orders", "method": {"name": "r²SCAN", "program": "dft", "known_error": "On metals of V to Ni other than oxides and halides in our tests, it told rightly whether a magnet has a net moment or is an antiferromagnet in 82 of 96, made strong magnets' net moments 14% too large on average, and gave moments to 13 of 22 that have no magnetic order. Its competing phases and elements may have used any of our builds. Put on one zero, their energies agreed within 0.13 meV per atom in nine of ten, but about one magnetic run in fifty ended in another state."}, "notes": ["The moments are spins alone, and a site's is that within a sphere whose radius is about 0.4 of its atom's shortest bond.", "A label such as Mn1 counts that element's sites, in the structure's order.", "Moments that are too large can reverse the polarisation's sign, as they do in iron.", "r²SCAN puts the magnetic metals Cr, Fe and Co too low in energy beside many of their compounds, so one that has been made can seem unstable, most of all where that element is among its competing phases.", "In our tests r²SCAN made most magnetic metals' net moments too large, a few by over half. A weak moment can be several times too large, and even a large one may not be real.", "r²SCAN's large moments on Mn made several metals' volumes over 5% too large in our tests."], "caution": "Some of these results are doubtful; see the notes after them.", "structure": {"cell": {"a": 9.133}, "sites": [["Mn", "2a", 0, 0, 0], ["Mn", "8c", 0.1786, 0.1786, 0.1786], ["Mn", "24g", 0.1416, 0.1416, 0.4571], ["Fe", "24g", 0.0914, 0.0914, 0.7238]], "relaxed_in": "r²SCAN", "starting_structure": "a calculated one from the Alexandria database"}, "values": {"magnetic_order": "ferrimagnetic", "kind_of_order_is_decided_in_this_method": true, "net_moment_μB_per_formula_unit": 5.97, "magnetisation_T": 0.18, "site_moments_μB": {"Mn1": 3.74, "Mn2": 3.67, "Mn3": -3.47, "Fe": 2.54}, "spin_polarisation_at_fermi_level_percent": -5, "list_of_orders": [{"order": "the ground state's order (spins opposed in none of the Fe–Fe pairs at 2.36 Å, all of the Fe–Mn3 pairs at 2.52 Å, all of the Mn2–Mn3 pairs at 2.59 Å, all of the Fe–Mn3 pairs at 2.59 Å and none of the Fe–Mn1 pairs at 2.78 Å)", "energy_meV_per_magnetic_atom": 0}, {"order": "spins opposed in none of the Fe–Fe pairs at 2.36 Å, all of the Fe–Mn3 pairs at 2.52 Å, all of the Mn2–Mn3 pairs at 2.59 Å, none of the Fe–Mn3 pairs at 2.59 Å and none of the Fe–Mn1 pairs at 2.78 Å", "energy_meV_per_magnetic_atom": 15.9}, {"order": "spins opposed in none of the Fe–Fe pairs at 2.36 Å, none of the Fe–Mn3 pairs at 2.52 Å, all of the Mn2–Mn3 pairs at 2.59 Å, all of the Fe–Mn3 pairs at 2.59 Å and none of the Fe–Mn1 pairs at 2.78 Å", "energy_meV_per_magnetic_atom": 23}, {"order": "spins opposed in all of the Fe–Fe pairs at 2.36 Å, 1/4 of the Fe–Mn3 pairs at 2.52 Å, all of the Mn2–Mn3 pairs at 2.59 Å, 3/4 of the Fe–Mn3 pairs at 2.59 Å and half of the Fe–Mn1 pairs at 2.78 Å", "energy_meV_per_magnetic_atom": 92}, {"order": "Fe opposed to Mn (spins opposed in none of the Fe–Fe pairs at 2.36 Å, all of the Fe–Mn3 pairs at 2.52 Å, none of the Mn2–Mn3 pairs at 2.59 Å, all of the Fe–Mn3 pairs at 2.59 Å and all of the Fe–Mn1 pairs at 2.78 Å)", "energy_meV_per_magnetic_atom": 120}]}, "ground_state": {"method": "r²SCAN", "program": "dft", "energy_above_hull_meV_per_atom": 112}, "notes_on_the_results": {"notes": ["By their coarse meshes of k-points, the list's energies can be several meV off.", "The polarisation is averaged over about 0.1 eV, and is negative since it favours the minority spin.", "Spins are parallel out to 2.39 Å, and opposed in all of the Fe–Mn3 pairs at 2.52 Å and in all of the Mn2–Mn3 pairs at 2.59 Å.", "This is the lowest state found from 83 collinear starts. The list's distances and energies, per Mn or Fe atom, are from rougher runs with fewer k-points, on the structure relaxed from parallel spins. Some spins of a parallel start turned over by themselves, so there is no relaxed parallel state to compare with. The list leaves out further states, from +26 up."]}}